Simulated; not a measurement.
{"formula": "PdSe2", "space_group": "C2/c", "property": "Seebeck coefficient against doping and temperature", "of": {"carriers": "holes"}, "method": {"name": "Boltzmann equation at a constant relaxation time, on r²SCAN's bands with spin–orbit coupling", "program": "The DFT code and BoltzTraP2 26.3.1", "known_error": "In our tests on six undoped semimetals at 300 K, it had the wrong sign in four, and missed the measured coefficients by 9 to 177 μV/K. In our tests on 18 doped crystals with gaps under 1 eV in r²SCAN, it missed 76 measured coefficients by 24 μV/K in the median, and nine in ten by under 100."}, "notes": ["BoltzTraP2 interpolated the bands from 616 k-points that symmetry leaves distinct, and misses further points near the edges by about 2 meV.", "The undoped values hang on the gap, and the coefficient above all on the assumption that electrons and holes have the same relaxation time.", "Each mass is that of one parabolic band with as many holes and the same conductivity or Seebeck coefficient. Those are of the holes alone, and count the undoped crystal's own among them.", "The values without an axis are for grains of all orientations side by side. In so low a symmetry the axes are the conductivity's principal ones, which are found anew at each doping and temperature.", "While one sign of carrier conducts, the coefficient depends on how the relaxation time changes with energy, and not on its length. The second set of values has scattering in proportion to the density of states, which in doped crystals missed measurements by more, nearly always falling short, and sometimes had the wrong sign.", "Doping only moves the Fermi level in the static crystal's bands, which is crude at 10²¹ per cm³. Phonon drag and polarons are left out, and whether the crystal can be so doped or so heated isn't calculated."], "caution": "Some of these results are doubtful; see the notes after them.", "values": {"net_doping_per_cm3": [1e+18, 1e+19, 1e+20, 1e+21], "seebeck_coefficient_microvolt_per_K": {"300 K": [-121, 256, 230, 99], "600 K": [-90, -62, 175, 153], "900 K": [-68, -62, 14, 169]}, "seebeck_coefficient_with_scattering_by_density_of_states_microvolt_per_K": {"300 K": [-214, 94, 109, 56], "600 K": [-174, -170, -46, 96], "900 K": [-137, -136, -124, 77]}, "seebeck_coefficient_by_axis_microvolt_per_K": {"best conducting": {"300 K": [-221, 205, 225, 97], "600 K": [-151, -131, 125, 152], "900 K": [-117, -112, -47, 176]}, "second": {"300 K": [44, 318, 227, 98], "600 K": [19, 52, 238, 152], "900 K": [21, 30, 110, 164]}, "third": {"300 K": [-63, 192, 279, 111], "600 K": [-67, -39, 146, 161], "900 K": [-74, -67, -1, 163]}}, "conductivity_over_relaxation_time_1e18_per_ohm_m_s": {"300 K": [0.43, 0.56, 4.5, 43], "600 K": [5.3, 5.1, 5.9, 40], "900 K": [15, 15, 14, 38]}, "conductivity_over_relaxation_time_by_axis_1e18_per_ohm_m_s": {"best conducting": {"300 K": [0.75, 0.78, 6.6, 61], "600 K": [9.3, 8.7, 8.2, 56], "900 K": [25, 25, 22, 52]}, "second": {"300 K": [0.41, 0.78, 5.8, 55], "600 K": [4.9, 4.9, 7.6, 51], "900 K": [14, 14, 15, 48]}, "third": {"300 K": [0.11, 0.14, 1.1, 14], "600 K": [1.8, 1.7, 2.0, 13], "900 K": [6.0, 5.9, 5.6, 13]}}, "undoped_seebeck_coefficient_microvolt_per_K": {"300 K": -174, "600 K": -93, "900 K": -69}, "undoped_seebeck_coefficient_with_scattering_by_density_of_states_microvolt_per_K": {"300 K": -240, "600 K": -175, "900 K": -137}, "undoped_seebeck_coefficient_by_axis_microvolt_per_K": {"best conducting": {"300 K": -259, "600 K": -153, "900 K": -118}, "second": {"300 K": -23, "600 K": 15, "900 K": 20}, "third": {"300 K": -110, "600 K": -70, "900 K": -74}}, "undoped_conductivity_over_relaxation_time_1e18_per_ohm_m_s": {"300 K": 0.46, "600 K": 5.4, "900 K": 15}, "undoped_conductivity_over_relaxation_time_by_axis_1e18_per_ohm_m_s": {"best conducting": {"300 K": 0.85, "600 K": 9.4, "900 K": 25}, "second": {"300 K": 0.42, "600 K": 4.9, "900 K": 14}, "third": {"300 K": 0.12, "600 K": 1.8, "900 K": 6.0}}, "undoped_carriers_of_each_sign_per_cm3": {"300 K": 2.6e+18, "600 K": 3.5e+19, "900 K": 1.1e+20}, "fermi_level_below_the_valence_band_top_eV": {"300 K": [-0.07, -0.04, 0.03, 0.14], "600 K": [-0.09, -0.09, -0.03, 0.12], "900 K": [-0.12, -0.11, -0.08, 0.08]}, "conductivity_mass_in_electron_masses": {"300 K": [0.62, 0.62, 0.63, 0.65], "600 K": [0.67, 0.67, 0.67, 0.71], "900 K": [0.73, 0.73, 0.74, 0.77]}, "seebeck_mass_in_electron_masses": {"300 K": [2.2, 2.3, 2.7, 3.6], "600 K": [3.1, 3.1, 3.1, 3.2], "900 K": [3.0, 3.0, 3.0, 2.9]}, "highest_power_factor_over_relaxation_time_1e10_W_per_m_K2_s": {"300 K": 44, "600 K": 94, "900 K": 110}, "doping_at_that_power_factor_per_cm3": {"300 K": 7e+20, "600 K": 1e+21, "900 K": 1e+21}, "seebeck_coefficient_at_that_power_factor_microvolt_per_K": {"300 K": 119, "600 K": 153, "900 K": 169}, "gap_of_these_bands_eV": 0.14}, "structure": {"cell": {"a": 10.95, "b": 4.184, "c": 6.712, "beta": 124.91}, "sites": [["Pd", "4c", 0.25, 0.25, 0], ["Se", "8f", 0.109, 0.1623, 0.556]], "relaxed_in": "r²SCAN", "starting_structure": "a calculated one from the Open Quantum Materials Database"}, "ground_state": {"method": "r²SCAN", "program": "dft", "energy_above_hull_meV_per_atom": 0, "magnetic_order": "none"}, "notes_on_the_results": {"notes": ["The undoped crystal's own electrons and holes change the coefficient by 10 μV/K or more up to 10¹⁹ per cm³ at 300 K, up to 10²⁰ at 600 K and up to 10²¹ at 900 K, and the second set's often at heavier doping and lower temperature too. Those values, of which some even have their sign reversed, hang on the gap, and on giving electrons and holes the same relaxation time. r²SCAN usually makes a gap too narrow. HSE06 gives these bands a gap of 0.71 eV.", "The bands have a gap of 0.14 eV, against a gap of 0.14 eV without spin–orbit coupling. A narrow gap or an overlap can change much with the method, and these results with it.", "Within 0.3 eV of their top, the valence bands have maxima at Γ (one valley), at a point near k = (0.69, 0.25, −0.19) (4 valleys, 0.06 eV lower) and at the zone-boundary point k = (0.5, 0.5, 0) (2 valleys, 0.07 eV lower). Here k is in the reciprocal axes of the conventional cell. Valleys with a barrier of under 15 meV between them count as one.", "The highest power factor is sought among the dopings of 10¹⁷ to 10²¹ per cm³ that give the coefficient the carriers' own sign, and leave the Fermi level within 0.5 eV of the gap. At 600 and 900 K it is still rising at one of those limits.", "The remaining notes are on the crystal's structure and ground state.", "In r²SCAN, a gap as narrow as this crystal's is often half the real one, or less."]}, "run_times": {"this_property": ["r²SCAN+SOC single point with band energies, 3 runs (6 atoms, 180 k-points): from 21 s (bands at 82 k-points) to 53 s (bands at 306 k-points) on 16 vCPUs (AMD EPYC), summing to 2.0 min.", "BoltzTraP2, band interpolation and Boltzmann transport (6 atoms, 5 bands, 616 irreducible k-points): 7 s on 4 vCPUs (Intel Xeon).", "BoltzTraP2, band interpolation and search for valleys (6 atoms, 5 bands, 616 irreducible k-points): 5 s on 4 vCPUs (Intel Xeon).", "Together these used 33 vCPU-minutes."]}}